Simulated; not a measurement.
{"material": "amorphous SiO₂/largely crystalline HfO₂ with an oxide layer of 50% Dy and 50% In, at 3.6×10¹⁴ cations/cm²", "family": "thinner and thicker dipole layers between amorphous silica and largely crystalline hafnia", "design": {"dopant": "Dy", "codopant": "In", "share": 50, "cations": 4}, "added_cations_1e14_per_cm2": {"Dy": 1.81, "In": 1.81}, "method": "Learned potentials made this structure. NEP89 quenched the two films, and PET-MAD relaxed them, and then, with every mass set to 25 u, melted the middle of the stack at 5000 K, held it at 3200 K for 4.5 ps, cooled it to 1400 K in 9 ps and then to 100 K, and relaxed it. r²SCAN in our DFT code at 500 eV (PAW, Γ point, dipole correction) then relaxed it for up to 12 steps, towards 0.12 eV/Å. Atoms tagged 0 stayed where the potentials put them, and those tagged 2 moved as one body. The undoped stacks' and crystalline oxides' values were calculated beforehand in our DFT code, with the same PAW files. A threshold shift is the vacuum step of a blank, which is the same stack with a layer of HfO₂, less this stack's. The learned potential is poor for open 4f shells, so it melted Y in place of Dy, and only the DFT relaxation tells the two apart. There Dy is trivalent, with its 4f electrons held in the core, so their levels are left out of the gap. The blank's layer has as many cations as this one. What HSE06 adds to the blank is taken from a blank with eight. No cell was tested for whether bonds still join the silica to the hafnia.", "check_against_measurements": "At this dose the method failed its check. With La, Al and Y, mean shifts from the blank were 0.165 V off, where predicting no shift gives 0.166, though the three came out in the measured order. From the stack with no layer, which wasn't the check's zero, they were 0.05 V off. The measured values were interpolated or scaled from other doses, and the other elements and quantities are unchecked at this one. Measured with Dy alone, in other stacks: about −0.25 V from a 1 nm cap, of which an unknown share reached the interface (Van Elshocht et al., Journal of Vacuum Science and Technology B 27, 209, 2009). No measured shift was compared for In.", "limits": "There is no silicon channel, gate metal or fixed charge, and the layer was put at the interface by hand. The potentials have no explicit long-range electrostatics. PET-MAD's energies favour large dipoles more than r²SCAN's do, so it probably exaggerates differences between layers. The slab's free faces can set its gap. The melt's height is fixed by an assumed volume for each oxide, which the added thickness mostly repeats.", "note": "This is one small glass. Its step scatters from glass to glass by 0.6 to 1.2 V, depending on the layer, so only the mean of many is a prediction. A state's shares are as our DFT code divides it among the atoms, and another division would give other shares.", "caution": "Some of these results are doubtful; see the notes after them.", "zero_of_the_shifts": "The blank only adds HfO₂ to HfO₂, which should shift nothing, yet its vacuum step lies 0.21 ± 0.05 V from that of the stack with no layer, for an unknown cause. So the zero of these shifts is unsure by about that much, and those from the blank were mostly more negative than the measured ones. This layer's mean shift is negative from the blank and positive from the stack with no layer, so the calculation doesn't show which way it moves a threshold.", "threshold_shift_of_all_cells_V": {"mean": -0.118, "standard_error": 0.064, "cells": 128, "mean_from_the_stack_with_no_layer": 0.095}, "r2SCAN": {"vacuum_step_hafnia_less_silica_eV": -1.4, "slab_gap_eV": 3.641, "highest_filled_state_shares": {"Si": 0.0, "O": 0.95, "Hf": 0.05, "Dy": 0.0, "In": 0.0}, "lowest_empty_state_shares": {"Si": 0.01, "O": 0.48, "Hf": 0.35, "Dy": 0.05, "In": 0.11}, "threshold_shift_V": 0.22, "largest_force_left_eV_per_angstrom": 0.547, "dopants": {"Dy": {"effective_coordination_number": 5.59, "oxygen_bond_angstrom": 2.261, "share_of_its_oxygens_on_Si": 0.25, "share_of_its_oxygens_on_Hf": 0.92}, "In": {"effective_coordination_number": 4.49, "oxygen_bond_angstrom": 2.139, "share_of_its_oxygens_on_Si": 0.3, "share_of_its_oxygens_on_Hf": 0.8}}, "Si_O_Si_bridges": 44, "oxygens_on_one_Si": 8, "O_O_bonds": 0}, "structure_from_the_learned_potentials": {"cell_angstrom": [10.5, 10.5, 28.0], "elements": "Si O O O O O O O O O Si Si O Si O O O O O Si O O Si Si Si O O Si O O O O O Si Si Si Si O O O Si O Si O O Si O Si O O O O O O O Si Si O O Si O Si Si O O Si O O O O O Si Hf Hf O Hf Hf O O O Hf O Hf O O O O O O O O O O O Hf Hf O O O O O O O O O O O Hf O O O Hf O Hf Hf O Hf O O Hf O Hf Hf O O Hf O O Hf O O Hf Hf O Hf O O O Hf O Hf O O Hf O O Dy O O In O O Dy In", "tags": "0100100000001111101000011001101000111101010101101010101100100110000111101112121222122222222111221122211212211212121112121222111221112121111212211111111111", "positions_angstrom": [[1.001, 0.464, 6.346], [0.753, 9.04, 9.954], [0.733, 9.462, 5.72], [10.414, 1.648, 6.005], [2.866, 7.746, 10.928], [9.079, 9.995, 8.684], [3.467, 5.588, 7.559], [7.79, 6.24, 5.358], [2.524, 7.428, 5.733], [0.857, 7.606, 7.671], [3.625, 1.691, 6.81], [9.263, 5.832, 5.941], [9.819, 2.304, 12.457], [4.409, 8.088, 10.615], [8.46, 0.253, 12.023], [6.864, 4.633, 12.459], [7.646, 6.856, 11.482], [1.061, 4.887, 7.908], [0.946, 1.898, 14.434], [0.24, 6.236, 8.301], [2.949, 3.075, 7.297], [9.174, 3.035, 8.038], [0.988, 7.881, 6.069], [7.929, 5.285, 11.457], [2.592, 3.894, 11.194], [4.939, 6.402, 5.41], [7.831, 2.153, 5.98], [8.417, 10.028, 13.484], [0.145, 6.217, 9.89], [4.55, 7.909, 7.49], [4.724, 1.408, 10.624], [6.599, 3.22, 8.038], [0.977, 0.293, 7.952], [2.572, 4.368, 8.171], [9.076, 1.515, 11.243], [0.085, 10.302, 9.218], [0.324, 5.926, 11.478], [7.293, 9.109, 10.525], [10.41, 6.859, 5.349], [5.274, 8.137, 11.987], [3.802, 6.824, 6.525], [8.062, 2.255, 10.239], [9.294, 2.764, 6.414], [7.853, 4.741, 9.903], [5.089, 1.95, 6.142], [6.891, 8.218, 11.816], [2.987, 4.296, 9.697], [7.906, 3.385, 9.015], [1.626, 5.022, 11.828], [3.947, 0.714, 8.044], [3.277, 1.373, 13.131], [9.305, 6.053, 7.565], [10.385, 0.924, 10.413], [6.349, 5.993, 7.52], [3.998, 3.614, 11.992], [4.424, 2.005, 12.117], [7.565, 9.588, 9.014], [6.233, 4.165, 5.584], [0.567, 7.408, 12.087], [6.339, 5.727, 5.914], [6.504, 0.295, 8.788], [4.928, 0.417, 9.316], [1.476, 8.535, 11.326], [2.498, 0.951, 5.898], [7.126, 8.416, 7.995], [6.422, 2.822, 6.451], [9.533, 4.225, 5.689], [9.484, 5.168, 11.978], [5.335, 7.074, 9.722], [7.362, 8.817, 13.244], [4.412, 9.504, 9.865], [5.906, 7.376, 8.226], [2.01, 2.621, 18.58], [9.003, 2.932, 18.507], [0.31, 4.147, 18.979], [8.905, 7.019, 22.223], [5.475, 8.068, 18.601], [1.901, 8.273, 20.638], [5.172, 1.522, 16.629], [1.904, 0.299, 20.833], [3.654, 9.686, 21.122], [5.403, 8.274, 20.64], [7.247, 5.504, 17.49], [0.157, 5.869, 22.646], [3.653, 3.062, 22.593], [8.904, 5.547, 20.837], [0.154, 8.309, 22.595], [5.402, 3.023, 20.637], [7.15, 3.061, 22.592], [7.153, 8.312, 22.598], [3.655, 0.622, 22.647], [3.638, 8.892, 18.819], [2.382, 6.418, 17.539], [5.726, 4.177, 17.127], [3.654, 4.434, 21.122], [0.154, 9.684, 21.125], [1.92, 1.218, 17.011], [7.936, 0.638, 14.556], [0.154, 3.061, 22.591], [7.153, 0.622, 22.651], [1.904, 3.024, 20.637], [6.904, 9.437, 18.542], [1.16, 9.018, 16.689], [3.654, 5.872, 22.649], [5.222, 6.685, 17.164], [8.903, 8.274, 20.64], [5.406, 0.298, 20.832], [1.26, 1.237, 12.549], [7.184, 6.889, 18.973], [5.403, 5.548, 20.833], [10.47, 6.947, 18.388], [7.153, 9.684, 21.126], [5.73, 2.032, 13.068], [1.905, 7.019, 22.22], [5.379, 2.596, 18.451], [2.067, 3.863, 16.809], [0.182, 0.282, 17.368], [8.903, 0.297, 20.837], [8.3, 7.125, 16.694], [5.404, 1.769, 22.22], [3.697, 1.67, 18.962], [8.904, 1.77, 22.222], [5.403, 7.019, 22.222], [7.152, 5.873, 22.646], [3.729, 4.224, 18.828], [6.021, 3.728, 13.988], [9.827, 9.434, 13.984], [0.154, 0.622, 22.647], [1.905, 1.771, 22.22], [0.118, 9.453, 19.007], [9.296, 1.738, 16.704], [1.75, 8.14, 18.387], [7.152, 4.435, 21.122], [0.156, 1.627, 18.88], [0.155, 4.435, 21.121], [7.638, 3.451, 14.953], [7.263, 1.751, 18.477], [0.266, 6.191, 15.464], [8.781, 8.164, 18.41], [1.906, 5.549, 20.83], [0.498, 5.352, 17.199], [3.65, 8.313, 22.592], [8.903, 3.023, 20.638], [3.877, 5.074, 16.965], [1.864, 2.475, 11.158], [1.661, 9.828, 12.241], [7.216, 0.55, 16.689], [9.042, 4.5, 17.164], [4.238, 4.096, 15.068], [9.34, 2.341, 14.626], [9.014, 9.574, 16.901], [7.326, 4.224, 19.069], [3.097, 2.098, 15.404], [10.006, 8.047, 15.467]]}, "structure_after_r2SCAN": {"cell_angstrom": [10.5, 10.5, 28.0], "elements": "Si O O O O O O O O O Si Si O Si O O O O O Si O O Si Si Si O O Si O O O O O Si Si Si Si O O O Si O Si O O Si O Si O O O O O O O Si Si O O Si O Si Si O O Si O O O O O Si Hf Hf O Hf Hf O O O Hf O Hf O O O O O O O O O O O Hf Hf O O O O O O O O O O O Hf O O O Hf O Hf Hf O Hf O O Hf O Hf Hf O O Hf O O Hf O O Hf Hf O Hf O O O Hf O Hf O O Hf O O Dy O O In O O Dy In", "tags": "0100100000001111101000011001101000111101010101101010101100100110000111101112121222122222222111221122211212211212121112121222111221112121111212211111111111", "positions_angstrom": [[1.001, 0.464, 6.346], [0.82, 8.973, 9.898], [0.733, 9.462, 5.72], [10.414, 1.648, 6.005], [2.982, 7.635, 10.853], [9.079, 9.995, 8.684], [3.467, 5.588, 7.559], [7.79, 6.24, 5.358], [2.524, 7.428, 5.733], [0.857, 7.606, 7.671], [3.625, 1.691, 6.81], [9.263, 5.832, 5.941], [9.95, 2.334, 12.262], [4.508, 8.136, 10.661], [8.304, 0.395, 11.8], [7.086, 4.182, 12.497], [7.466, 6.686, 11.759], [1.061, 4.887, 7.908], [1.261, 2.068, 14.169], [0.24, 6.236, 8.301], [2.949, 3.075, 7.297], [9.174, 3.035, 8.038], [0.988, 7.881, 6.069], [7.914, 5.148, 11.555], [2.549, 3.82, 11.134], [4.939, 6.402, 5.41], [7.831, 2.153, 5.98], [8.597, 10.29, 13.257], [0.144, 6.223, 9.89], [4.55, 7.909, 7.49], [4.898, 1.555, 10.519], [6.599, 3.22, 8.038], [0.977, 0.293, 7.952], [2.572, 4.368, 8.171], [9.137, 1.555, 11.113], [0.105, 10.224, 9.188], [0.336, 5.9, 11.469], [7.458, 8.947, 10.498], [10.41, 6.859, 5.349], [5.385, 8.29, 12.027], [3.802, 6.824, 6.525], [8.092, 2.237, 10.141], [9.294, 2.764, 6.414], [7.865, 4.727, 9.945], [5.089, 1.95, 6.142], [7.015, 8.217, 11.881], [3.01, 4.312, 9.686], [7.906, 3.385, 9.015], [1.585, 4.932, 11.807], [3.947, 0.714, 8.044], [3.331, 1.232, 12.814], [9.305, 6.053, 7.565], [10.444, 0.817, 10.406], [6.349, 5.993, 7.52], [3.905, 3.578, 12.0], [4.528, 2.034, 12.031], [7.565, 9.588, 9.014], [6.233, 4.165, 5.584], [0.652, 7.395, 12.052], [6.339, 5.727, 5.914], [6.504, 0.295, 8.788], [4.947, 0.45, 9.306], [1.611, 8.448, 11.227], [2.498, 0.951, 5.898], [7.126, 8.416, 7.995], [6.422, 2.822, 6.451], [9.533, 4.225, 5.689], [9.503, 5.198, 12.017], [5.408, 7.13, 9.747], [7.687, 8.921, 13.208], [4.429, 9.573, 9.941], [5.906, 7.376, 8.226], [2.877, 2.975, 18.001], [9.874, 3.265, 17.978], [1.206, 4.51, 18.452], [9.82, 7.38, 21.629], [6.385, 8.31, 18.037], [2.816, 8.634, 20.045], [6.303, 2.143, 15.979], [2.82, 0.659, 20.24], [4.569, 10.046, 20.529], [6.319, 8.634, 20.047], [8.222, 5.751, 16.663], [1.072, 6.23, 22.053], [4.569, 3.423, 22.0], [9.819, 5.907, 20.243], [1.069, 8.67, 22.002], [6.318, 3.383, 20.044], [8.065, 3.422, 21.999], [8.068, 8.672, 22.004], [4.57, 0.983, 22.053], [4.569, 9.253, 18.22], [3.229, 6.85, 16.972], [6.508, 4.605, 16.427], [4.569, 4.795, 20.529], [1.069, 10.044, 20.531], [2.803, 1.536, 16.461], [8.261, 1.012, 14.267], [1.07, 3.421, 21.998], [8.068, 0.982, 22.058], [2.82, 3.384, 20.044], [7.813, 9.715, 18.09], [1.976, 9.392, 16.02], [4.57, 6.232, 22.056], [6.024, 7.082, 16.529], [9.818, 8.634, 20.047], [6.321, 0.658, 20.239], [1.33, 1.072, 12.368], [8.11, 7.161, 18.243], [6.318, 5.909, 20.24], [11.397, 7.35, 17.872], [8.069, 10.045, 20.533], [5.577, 2.067, 13.239], [2.821, 7.379, 21.627], [6.305, 3.096, 17.897], [2.79, 4.232, 16.305], [1.006, 0.656, 16.722], [9.818, 0.658, 20.244], [9.257, 7.423, 16.024], [6.32, 2.13, 21.627], [4.647, 2.106, 18.271], [9.819, 2.13, 21.629], [6.319, 7.38, 21.629], [8.068, 6.233, 22.053], [4.632, 4.668, 18.269], [6.512, 3.514, 14.379], [10.184, 9.931, 13.47], [1.07, 0.982, 22.054], [2.82, 2.131, 21.627], [1.051, 9.868, 18.393], [9.944, 2.019, 16.272], [2.651, 8.599, 17.761], [8.068, 4.796, 20.528], [1.034, 1.995, 18.257], [1.07, 4.795, 20.528], [8.387, 4.199, 14.86], [8.091, 2.098, 18.12], [1.198, 6.575, 14.913], [9.684, 8.443, 17.818], [2.822, 5.909, 20.237], [1.376, 5.765, 16.668], [4.565, 8.673, 21.999], [9.818, 3.384, 20.045], [4.664, 5.524, 16.414], [1.841, 2.399, 10.992], [1.938, 9.696, 12.134], [8.034, 0.773, 16.446], [10.038, 4.819, 16.64], [4.767, 4.438, 14.666], [9.789, 2.852, 14.299], [9.863, 9.878, 16.352], [8.15, 4.587, 18.383], [3.411, 2.562, 14.69], [10.837, 8.393, 14.771]]}, "notes_on_the_results": {"known_limit": "Where our DFT code holds a lanthanide's 4f shell in the core, it uses pslibrary's PAW files with an added f projector. That projector was set by agreement with VASP, so a repeat in VASP isn't wholly independent. "}, "run_times": ["melt and quench of 2 cells with the learned potential PET-MAD, 64 runs (154 atoms): 1,740 to 5,097 s each on 4 vCPUs (AMD EPYC, Intel Xeon).", "r²SCAN relaxation in our DFT code, 128 runs (154 atoms): 79 to 1,364 s each on 16 vCPUs (AMD EPYC, Intel Xeon).", "HSE06 single point in our DFT code, 4 runs (154 atoms): 399 to 471 s each on 16 vCPUs (AMD EPYC)."]}